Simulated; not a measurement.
{"formula": "Co3Al4", "space_group": "R-3m", "property": "optical response and colour of a metal", "method": {"name": "r²SCAN", "program": "dft", "known_error": "In our tests on 21 metals, its reflectance near 633 nm missed the measured one by 4 percentage points in the median, but by 19 to 28 in copper, TiN and AuAl₂, and in an earlier test by 38 in VN."}, "notes": ["The spectrum is that of independent particles, without local fields or spin–orbit coupling. The free electrons' damping isn't calculated, but taken as 0.1 eV. The transitions between bands are smeared by 0.1 eV, and their lifetimes, which would smooth peaks and dips, are left out.", "A reflectance is a flat surface's at normal incidence, and the colour is that of its mirror reflection in daylight. They and ε are means over polarisations. The film is free-standing and has that mean ε, and the sunlight is AM1.5G. The sphere is far smaller than the wavelength, and a value for a range is a mean over photon energy.", "These are the figures of the magnetic order that is given, and can change much with that order. The plasma energy and colour can be far off if the moments are false.", "The lowest plasmon is taken as the first energy at which ε₁ rises through zero with an ε₂ under 2, or under 5 if that zero is sharp. The strongest peak of energy loss can lie far higher. Over 8 eV ε₁ often grazes zero, so the plasmon can be many eV wide, and another zero could have counted. Its energy hasn't been tested against measurement.", "The remaining notes are on the crystal's structure and ground state.", "r²SCAN puts the magnetic metals Cr, Fe and Co too low in energy beside many of their compounds, so one that has been made can seem unstable, most of all where that element is among its competing phases."], "caution": "The crystal's structure or ground state is in some doubt; see the notes after the results.", "structure": {"cell": {"a": 4.003, "c": 19.221}, "sites": [["Co", "3a", 0, 0, 0], ["Co", "6c", 0, 0, 0.2546], ["Al", "6c", 0, 0, 0.1285], ["Al", "6c", 0, 0, 0.3805]], "relaxed_in": "r²SCAN", "starting_structure": "a calculated one from the Alexandria database"}, "values": {"unscreened_plasma_energy_of_free_electrons_eV": 3.24, "polarisation_of_plasmon_and_onset": "across c", "lowest_plasmon_eV": 18.88, "interband_onset_eV": null, "reflectance_percent": {"450 nm": 41, "550 nm": 48, "633 nm": 56, "650 nm": 56}, "permittivity_at_633_nm": {"ε1": -4.5, "ε2": 15}, "interband_ε2": {"0.5 eV": 95, "0.75 eV": 49, "1 eV": 30, "1.25 eV": 22, "1.5 eV": 19, "2 eV": 14, "3 eV": 7.5, "5 eV": 11}, "plasmonic_quality_−ε1/ε2_at_633_nm": 0.31, "colour_CIELAB": {"L*": 75, "a*": 3, "b*": 9, "C*": 10}, "sunlight_absorbed_by_an_opaque_piece_percent": 43, "daylight_through_a_10_nm_film_percent": 36, "width_of_hyperbolic_range_eV": null, "absorption_of_a_small_sphere_in_water_um2_per_um3": {"400 to 700 nm": 23, "700 to 1350 nm": 6.5}, "mean_interband_ε2_from_800_to_2500_nm": 38}, "ground_state": {"method": "r²SCAN", "program": "dft", "energy_above_hull_meV_per_atom": 99, "magnetic_order": "antiferromagnetic", "kind_of_order_is_decided_in_this_method": false}, "notes_on_the_results": {"notes": ["The free electrons' plasma energy is 3.24 eV (3.5 across c and 2.6 along c). The plasmon is given for light polarised across c, where the crystal conducts best. That polarisation's ε₁ first rises through zero at 2.83 eV, but with an ε₂ of 7.9 that is too damped to count as a plasmon. The lowest zero that is sharp, or has little loss, is the plasmon at 18.88 eV.", "Up to 8 eV, the mean ε₂ of the transitions between bands has a local peak of 14 at 4.8 eV. For light polarised across c, the ε₂ of the transitions between bands is already over 1 at 0.3 eV, the lowest energy that is looked at, so no onset is given. A clear window, in which it stays under 1 just above the plasmon, is looked for only where the plasmon lies under 5 eV.", "At 633 nm, depending on the polarisation, it reflects 54% across c and 58% along c, a contrast of 4 points.", "Between 0.5 and 5 eV, a small sphere of it in water absorbs with its most prominent peak at 2.96 eV, where its cross-section for each volume is 31 μm² per μm³ and ε is 0.70 + 7.2i for the polarisation that absorbs most. By 5 eV that cross-section has risen further, to 48. The sphere's plasmon needs ε₁ near −3.5 and a small ε₂.", "From 5.76 eV to 6.10 eV, ε₁ is negative for one polarisation and positive for another, and that is the widest of several such stretches. But to count as hyperbolic it has to be larger in size than ε₂ in both, and no such range is 0.05 eV wide. Within that stretch it comes nearest at 5.97 eV, where ε is −0.67 + 9.1i across c and 0.82 + 10i along c.", "The order of its spins splits polarisations that the structure makes alike, so its contrast between polarisations and any hyperbolic range may owe something to that order, and aren't given as values.", "The remaining notes are on the crystal's structure and ground state.", "The magnetic order is undecided, since the lowest states are too close to rank with confidence. DFT often gives a metal weak moments that the real one lacks, so this one's may not be real."]}, "run_times": {"this_property": ["r²SCAN single point with independent-particle optics (14 atoms, 648 k-points, 87 empty bands, spin-polarised): 71 min on 16 vCPUs (AMD EPYC)."]}}